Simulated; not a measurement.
{"formula": "SmNiO3", "space_group": "Pnma", "property": "surface energy and work function", "of": {"face": "(1 2 1)", "termination": "O, with 4 O at 1.10 Å and 2 Sm at 2.07 Å beneath it as cut"}, "method": {"name": "r²SCAN on a slab", "program": "our DFT code", "known_error": "In our r²SCAN tests on four faces of Fe and Ni, work functions were 0.25 to 1.0 eV too low, and Fe's mean surface energy matched measurement; other magnets' are untested."}, "notes": ["The slab was started in the crystal's magnetic order, and no other was tried at the face.", "The surface stress is rough: in our test on one face of a metal, it went from 0.8 to 1.9 N/m with the mesh and the thickness.", "The moments are sizes, for each element's outermost atoms, however deep those lie. Each is within a sphere whose radius is about 0.4 of its atom's shortest bond, so a change in that bond at the face changes the value by that alone.", "The cut isn't flat, but goes round some atoms.", "The cut breaks 17.3 Sm–O (2.38 to 2.63 Å) and 14.8 Ni–O (1.93 to 1.96 Å) bonds per nm², for the two new faces together.", "The slab's atoms weren't shaken in DFT, so any distortion that orders the orbitals at the face may have been missed. In our tests with a U on six faces whose ions have a choice of orbitals, shaking lowered two surface energies, by 12 and 23%.", "The slab is bare and stoichiometric. A learned potential (PET-OMat) chose its cut and starting positions, from which r²SCAN relaxed it. A reconstruction may have been missed, and no other thickness was tried.", "The remaining notes are on the crystal's structure and ground state.", "Sm is calculated as trivalent, with its 4f electrons held in the core, so their moment and levels are left out. Its PAW file is pslibrary's, regenerated with an added f projector that was set by agreement with VASP.", "Without a U, r²SCAN can turn an insulating oxide or halide with moments into a metal.", "r²SCAN can give a metal moments that are too large, or that the real one lacks, and can choose the wrong order."], "caution": "Some of these results are doubtful; see the notes after them.", "values": {"surface_energy_J_per_m2": 1.72, "work_function_eV": 5.75, "tensile_surface_stress_averaged_over_directions_N_per_m": 0.3, "outer_atoms_move_out_from_slab_middle_A": {"O": -0.82}, "moment_within_spheres_of_topmost_atoms_μB": {"Ni": {"least": 0.85, "greatest": 1.25}}, "their_moment_within_spheres_in_the_crystal_μB": {"Ni": 0.96}}, "structure": {"cell": {"a": 5.437, "b": 7.532, "c": 5.291}, "sites": [["Sm", "4c", 0.056, 0.25, 0.4872], ["Ni", "4a", 0, 0, 0], ["O", "4c", 0.4844, 0.25, 0.5809], ["O", "8d", 0.2073, 0.5429, 0.7074]], "relaxed_in": "r²SCAN", "starting_structure": "a measured one from the Crystallography Open Database", "slab": {"atoms": 80, "thickness_A": 10.7, "surface_cell": {"a": 7.59, "b": 10.69, "gamma": 91.1}}}, "ground_state": {"method": "r²SCAN", "program": "our DFT code", "energy_above_hull_meV_per_atom": 0, "magnetic_order_without_4f_moments": "ferromagnetic"}, "notes_on_the_results": {"notes": ["Relaxing forms new O–O bonds of 1.42 Å.", "It moves O atoms by up to 1.9 Å, so the values are of a face that has rearranged, and may no longer end as it was cut.", "In r²SCAN+U (U = 2.4 eV on Ni) the crystal is a metal. Here it's relaxed and cut without the U, which our slabs keep only for closed shells, or for magnets with a clear gap. The slab's d or f electrons may still have settled in other orbitals than the crystal's, which isn't checked directly.", "Another cut of this face gives 1.41 J/m².", "The remaining notes are on the crystal's structure and ground state.", "Learned potentials relaxed some other structures of this formula and put them higher, and DFT didn't calculate them, so one may still be lower."]}, "run_times": {"this_property": ["The learned potential PET-OMat, first guess at the structure, which DFT may not use (20 atoms): 10 s on 4 vCPUs (AMD EPYC).", "The learned potential PET-OMat, screening and relaxations of candidate slabs, 4 runs: from 64 s (at most 96 atoms, 1 face) to 5.8 min (at most 96 atoms, 11 faces) on 16 vCPUs (AMD EPYC), summing to 11 min.", "Our DFT code, r²SCAN relaxation in a fixed cell (80 atoms, 20 k-points, spin-polarised, cell with vacuum, 12 steps): 20 s on one H100 GPU.", "Our DFT code, r²SCAN relaxation in a fixed cell, 4 runs (spin-polarised, cell with vacuum): from 58 s (40 atoms, 35 k-points, 6 steps) to 4.6 min (80 atoms, 20 k-points, 5 steps) on 16 vCPUs, summing to 11 min.", "Our DFT code, r²SCAN single point, 9 runs (spin-polarised): from 24 s (20 atoms, 990 k-points) to 10 min (80 atoms, 60 k-points, cell with vacuum) on 16 vCPUs, summing to 33 min.", "Together these used 14 vCPU-hours and 20 s of an H100.", "These runs were for 5 cuts of its faces together."]}}